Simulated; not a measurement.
{"formula": "Na2La2Ti3O10", "space_group": "I4/mmm", "property": "Seebeck coefficient against doping and temperature", "of": {"carriers": "electrons"}, "method": {"name": "Boltzmann equation at a constant relaxation time, on r²SCAN's bands with spin–orbit coupling", "program": "The DFT code and BoltzTraP2 26.3.1", "known_error": "In our only tests with gaps over 1 eV in r²SCAN, on three oxides and TiCoSb, whose gaps reach 2.2 eV, it fell short of all 14 measured coefficients, typically by a third. Our checks add no k-points between the lines that a note describes, so a value can occasionally be off by several times what they show, above all where many bands cross near an edge, as in a supercell."}, "notes": ["Each mass is that of one parabolic band with as many electrons and the same conductivity or Seebeck coefficient.", "While one sign of carrier conducts, the coefficient depends on how the relaxation time changes with energy, and not on its length. The second set of values has scattering in proportion to the density of states, which in doped crystals missed measurements by more, nearly always falling short, and sometimes had the wrong sign.", "Doping only moves the Fermi level in the static crystal's bands, which is crude at 10²¹ per cm³. Phonon drag and polarons are left out, and whether the crystal can be so doped or so heated isn't calculated.", "The remaining notes are on the crystal's structure and ground state.", "The gap in r²SCAN is typically 20 to 30% too narrow, by our tests."], "caution": "Some of these results are doubtful; see the notes after them.", "values": {"net_doping_per_cm3": [1e+18, 1e+19, 1e+20, 1e+21], "seebeck_coefficient_microvolt_per_K": {"300 K": [-471, -273, -85, null], "600 K": [-532, -333, -139, -54], "900 K": [-571, -372, -178, -72]}, "seebeck_coefficient_with_scattering_by_density_of_states_microvolt_per_K": {"300 K": [-468, -269, -81, null], "600 K": [-524, -326, -130, 21], "900 K": [-555, -356, -157, 12]}, "seebeck_coefficient_by_axis_microvolt_per_K": {"a": {"300 K": [-471, -273, -85, null], "600 K": [-532, -333, -139, -54], "900 K": [-571, -372, -178, -72]}, "c": {"300 K": [null, null, null, null], "600 K": [null, null, null, null], "900 K": [null, null, null, null]}}, "conductivity_over_relaxation_time_1e18_per_ohm_m_s": {"300 K": [0.042, 0.42, 4.1, null], "600 K": [0.041, 0.41, 3.9, 29], "900 K": [0.039, 0.39, 3.8, 28]}, "conductivity_over_relaxation_time_by_axis_1e18_per_ohm_m_s": {"a": {"300 K": [0.064, 0.64, 6.1, null], "600 K": [0.061, 0.61, 5.9, 44], "900 K": [0.058, 0.58, 5.7, 43]}, "c": {"300 K": [null, null, null, null], "600 K": [null, null, null, null], "900 K": [null, null, null, null]}}, "fermi_level_above_the_conduction_band_bottom_eV": {"300 K": [-0.09, -0.03, 0.08, null], "600 K": [-0.22, -0.09, 0.06, 0.49], "900 K": [-0.36, -0.18, 0.04, 0.47]}, "conductivity_mass_in_electron_masses": {"300 K": [0.66, 0.67, 0.69, null], "600 K": [0.69, 0.69, 0.72, 0.97], "900 K": [0.72, 0.73, 0.75, 0.99]}, "seebeck_mass_in_electron_masses": {"300 K": [0.84, 0.82, 0.64, null], "600 K": [0.67, 0.66, 0.59, 0.91], "900 K": [0.61, 0.6, 0.57, 0.83]}, "highest_power_factor_over_relaxation_time_1e10_W_per_m_K2_s": {"300 K": 4.1, "600 K": 8.4, "900 K": 15}, "doping_at_that_power_factor_per_cm3": {"300 K": 3e+19, "600 K": 1e+21, "900 K": 1e+21}, "seebeck_coefficient_at_that_power_factor_microvolt_per_K": {"300 K": -168, "600 K": -54, "900 K": -72}, "with_a_coefficient_of_at_least_100_microvolt_per_K": {"highest_power_factor_over_relaxation_time_1e10_W_per_m_K2_s": {"600 K": 7.8, "900 K": 12}, "doping_at_that_power_factor_per_cm3": {"600 K": 7e+19, "900 K": 1e+20}, "seebeck_coefficient_at_that_power_factor_microvolt_per_K": {"600 K": -170, "900 K": -163}}, "gap_of_these_bands_eV": 2.59}, "structure": {"cell": {"a": 3.843, "c": 28.59}, "sites": [["Na", "4e", 0, 0, 0.2886], ["La", "4e", 0, 0, 0.4246], ["Ti", "2a", 0, 0, 0], ["Ti", "4e", 0, 0, 0.1485], ["O", "4c", 0, 0.5, 0], ["O", "4e", 0, 0, 0.0674], ["O", "4e", 0, 0, 0.2092], ["O", "8g", 0, 0.5, 0.134]], "relaxed_in": "r²SCAN", "starting_structure": "a measured one from the Crystallography Open Database"}, "ground_state": {"method": "r²SCAN", "program": "dft", "energy_above_hull_meV_per_atom": 6, "magnetic_order": "none"}, "notes_on_the_results": {"notes": ["The bands have a gap of 2.59 eV, against a gap of 2.59 eV without spin–orbit coupling. r²SCAN puts empty f bands too low and filled ones too high, so these results would be unreliable if the narrow f bands of La lay near a band edge, which this calculation doesn't tell.", "The sums count the calculated bands' states within 1.2 eV of the band edges, with BoltzTraP2's limit on the Fermi function's argument (fd._FD_XMAX) set to 60. For the second set, our script finds the mean squared velocity at each energy in bins of 0.005 meV, on up to eight randomly shifted k-meshes.", "BoltzTraP2 interpolated the bands from 496 k-points that symmetry leaves distinct, and misses further points near the edges by about 1 meV. The crystal's lattice planes lie up to 14.3 Å apart, so each k-point near a band edge was put on a line of 16 across the zone, at right angles to those planes. As a check, the sums were repeated with lines of half as many, and with a Fourier series that is smoother from one line to the next, each time with other random shifts. That changes the given tables of Seebeck coefficients and conductivities by 5% or less, with a coefficient's size taken as at least 86 μV/K and at most 500. Any that it changes by over 5%, or doesn't give, is null, as is an axis's coefficient wherever its conductivity is. So is any mass or power factor that rests on one, or itself changes by over 10%, or whose best doping isn't settled.", "A Seebeck coefficient is also null where the Fermi level would lie over 0.5 eV beyond the gap, which wasn't calculated.", "The values without an axis are for grains of all orientations side by side. It can conduct under 5% as well along c as it does at best, so the coefficient there is of little use.", "The highest power factor is sought among the dopings of 10¹⁷ to 10²¹ per cm³ that give the coefficient the carriers' own sign, and leave the Fermi level within 0.5 eV of the gap. At 600 and 900 K it is still rising at one of those limits. At 600 and 900 K its coefficient is under 100 μV/K in size, so the carriers' own conduction of heat would leave a poor thermoelectric."]}, "run_times": {"this_property": ["r²SCAN+SOC single point with band energies, 3 runs (17 atoms, 49 k-points): from 20 s (bands at 42 k-points) to 38 s (bands at 101 k-points) on 16 vCPUs (Intel Xeon), summing to 79 s.", "r²SCAN+SOC single point with band energies, 2 runs (17 atoms, 49 k-points): 47 s (bands at 182 k-points) and 1.7 min (bands at 183 k-points) on 16 vCPUs (Intel Xeon).", "BoltzTraP2, band interpolation and Boltzmann transport, 3 runs (17 atoms, 17 bands): from 28 s (272 irreducible k-points) to 43 s (496 irreducible k-points) on 4 vCPUs (AMD EPYC), summing to 1.9 min.", "Together these used 68 vCPU-minutes."]}}